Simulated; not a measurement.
{"formula": "Sr2CuCrO3S", "space_group": "P4/nmm", "property": "magnetocrystalline anisotropy and orbital moments", "method": {"name": "r²SCAN with spin–orbit coupling, in the projected form, by second variation", "program": "dft", "known_error": "Our tests hardly cover such a crystal, and so don't give its error. r²SCAN has no unique form for spins that can tilt. On 60 random magnets with small cells, in the DFT code but with older PAW data and coarser k-meshes, the spin–orbit part in its multicollinear form, which we trust less, differed from the projected form's by a median of 21%, and had the other sign for 6. In the projected form, second variation came within 10% of self-consistent runs for 56 of the 58 of those that had both."}, "notes": ["These values belong to the calculated collinear order, which may well not be the real one, and another order would have others.", "In the calculated order, spins are opposed in all of the Cr–Cr pairs at 3.90 Å and in none at 5.52 Å. The real crystal's pattern can be another.", "The anisotropy is for 0 K, and includes the dipolar energy. We haven't tested the orbital moments against measurements.", "An element's sites are numbered as they come in the structure.", "The remaining notes are on the crystal's structure and ground state.", "r²SCAN can choose the wrong magnetic order, or give one to a crystal that really has none."], "caution": "The crystal's structure or ground state is in some doubt; see the notes after the results.", "values": {"anisotropy_constant_MJ_per_m3": -0.023, "anisotropy_energy_meV_per_magnetic_atom": -0.017, "easy_plane_at_right_angles_to": "c", "direction_is_clear_of_the_known_error": false, "orbital_moments_μB": {"spins along c": {"Cr": -0.022, "O1": 0.0}, "spins along [1 −1 0]": {"Cr": -0.026, "O1": 0.002}}}, "structure": {"origin_choice": 2, "cell": {"a": 3.901, "c": 15.342}, "sites": [["Sr", "2c", 0.25, 0.25, 0.1855], ["Sr", "2c", 0.25, 0.25, 0.4122], ["Cu", "2a", 0.75, 0.25, 0], ["Cr", "2c", 0.25, 0.25, 0.6945], ["O", "2c", 0.25, 0.25, 0.5719], ["O", "4f", 0.75, 0.25, 0.2895], ["S", "2c", 0.25, 0.25, 0.9087]], "relaxed_in": "r²SCAN", "starting_structure": "a calculated one from the Materials Project"}, "ground_state": {"method": "r²SCAN", "program": "dft", "energy_above_hull_meV_per_atom": 25, "magnetic_order": "antiferromagnetic"}, "notes_on_the_results": {"notes": ["These values may be far off, even in sign, since it is an insulator whose Cr has 3 of one spin's d orbitals, and none of the other's, over 80% full, but doesn't lie in an octahedron of anions.", "Spin–orbit coupling is added to the collinear state by second variation. In r²SCAN the spin moments within atomic spheres are Cr ±2.23 μB. Without spin–orbit coupling, and on a rough k-mesh, the gap is about 1.8 eV.", "The spins come out lying in the plane at right angles to c. Along c they cost 0.0171 meV per magnetic atom more, so K = −0.0235 MJ/m³. K is less than semilocal functionals usually miss by in an insulator, so which direction is easier isn't settled. The order has less symmetry than the crystal, and these directions are for one of its domains.", "In meV per magnetic atom, the energy along [1 −1 0] less that along c is made of −0.0311 from spin–orbit coupling in second variation and +0.0140 from the dipolar fields between the atoms (without a sample's shape). Half the change in each element's spin–orbit energy is Sr −0.0043, Cu −0.0005, Cr −0.0292, O +0.0024, S +0.0002. That splits what two elements cause together equally between them, and would add up to the first part if second order were exact.", "Orbital moments are means over a site's atoms, projected on orthogonalised (Löwdin) atomic orbitals, in second variation, and positive where parallel to the atom's spin.", "The dipolar part is summed over the spin density of the run without spin–orbit coupling. It leaves out each atom's field on itself, taking an atom to be all the points that lie nearest to it. With touching spheres as the atoms, it would be +0.0172 meV per magnetic atom, in place of +0.0140.", "In its projected form, r²SCAN sees the spin density only along the direction that is being tested, so a tilt of the spins away from that direction has no exchange field.", "The finest k-mesh has 144 points, with a smearing of 0.05 eV. The directions are compared by their free energies at that smearing. The PAW data and the cutoff, of 594 eV, are the defaults of the DFT code.", "The remaining notes are on the crystal's structure and ground state.", "Without a U, the gap in r²SCAN of a compound with moments on an open d shell can be several times too narrow."]}, "run_times": {"this_property": ["r²SCAN single point (32 atoms, 18 k-points, spin-polarised): 15 s on 8 vCPUs (Intel Xeon).", "NumPy and SciPy, dipolar sum over the spin density: 23 s on 8 vCPUs (Intel Xeon).", "r²SCAN single point with force-theorem magnetic anisotropy, continued from the converged state, 2 runs (32 atoms, 18 k-points, spin-polarised): 49 s and 2.2 min (144-point k-mesh for the non-self-consistent bands) on 8 vCPUs (Intel Xeon).", "Together these used 29 vCPU-minutes."]}}